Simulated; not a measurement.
{"formula": "Zr2Cr3Fe", "space_group": "C2/m", "property": "magnetocrystalline anisotropy and orbital moments", "method": {"name": "r²SCAN with spin–orbit coupling, in the projected form, by second variation, summed by tetrahedra, without the spins' canting", "program": "dft", "known_error": "On 20 ferromagnetic metals in our tests, given their measured structures and orders, it had the measured easy direction for 16 and the anisotropy constant within a factor of two for 10, but another order can reverse its sign. r²SCAN has no unique form for spins that can tilt. On 60 random magnets with small cells, in the DFT code but with smearing, older PAW data and coarser k-meshes, the spin–orbit part in its multicollinear form, which we trust less, differed from the projected form's by a median of 21%, and had the other sign for 6."}, "notes": ["The remaining notes are on the crystal's structure and ground state.", "r²SCAN puts the magnetic metals Cr, Fe and Co too low in energy beside many of their compounds, so one that has been made can seem unstable, most of all where that element is among its competing phases.", "r²SCAN can give a metal moments that are too large, or that the real one lacks, and can choose the wrong order.", "r²SCAN's large moments on Cr made several metals' volumes over 5% too large in our tests."], "caution": "The crystal's structure or ground state is in some doubt; see the notes after the results.", "structure": {"cell": {"a": 8.645, "b": 5.369, "c": 5.24, "beta": 126.79}, "sites": [["Zr", "4i", 0.374, 0, 0.1255], ["Cr", "2a", 0, 0, 0], ["Cr", "4f", 0.25, 0.25, 0.5], ["Fe", "2c", 0, 0, 0.5]], "relaxed_in": "r²SCAN", "starting_structure": "a calculated one from the Alexandria database"}, "values": {"anisotropy_constant_MJ_per_m3": 0.4, "anisotropy_energy_meV_per_magnetic_atom": 0.061, "easy_axis": "b", "hard_axis": "[1 0 0.20]", "direction_is_clear_of_the_k_point_error": true, "orbital_moments_μB": {"spins along b": {"Zr": -0.007, "Cr2": -0.028, "Cr1": -0.019, "Fe": 0.046}, "spins along [0.31 0 1]": {"Zr": 0.002, "Cr2": -0.026, "Cr1": -0.032, "Fe": 0.044}}}, "ground_state": {"method": "r²SCAN", "program": "dft", "energy_above_hull_meV_per_atom": 124, "magnetic_order": "ferrimagnetic"}, "notes_on_the_results": {"notes": ["In the calculated order, spins are opposed in all of the Cr2–Fe pairs at 2.54 Å and in all of the Cr1–Cr2 pairs at 2.56 Å. An element's sites are numbered as they come in the structure. The real crystal's pattern can be another.", "Spin–orbit coupling is added to the collinear state by second variation. In r²SCAN the spin moments within atomic spheres are Zr −0.05, Cr2 2.58, Cr1 −2.62, Fe −2.54 μB. The magnetic atoms are taken to be those of Cr2, Cr1 and Fe.", "The easiest direction is b. Spins along [0.31 0 1] cost 0.061 meV per magnetic atom more, and along [1 0 0.20], the hardest, 0.154. The barrier between the first two is K = 0.40 MJ/m³, to within about 0.01 from the k-points and how they are summed.", "In meV per magnetic atom, the energy along [0.31 0 1] less that along b is made of +0.045 from spin–orbit coupling in second variation with smearing, +0.002 from removing the smearing and +0.014 from the dipolar fields between the atoms (without a sample's shape). Half the change in each element's spin–orbit energy is Zr +0.029, Cr +0.001, Fe +0.014. That splits what two elements cause together equally between them, and would add up to the first part if second order were exact.", "Orbital moments are means over a site's atoms, projected on orthogonalised (Löwdin) atomic orbitals, in second variation, and positive where parallel to the atom's spin.", "The dipolar part is summed over the spin density of the run without spin–orbit coupling. It leaves out each atom's field on itself, taking an atom to be all the points that lie nearest to it. With touching spheres as the atoms, it would be +0.015 meV per magnetic atom, in place of +0.014.", "In its projected form, r²SCAN sees the spin density only along the direction that is being tested, so a tilt of the spins away from that direction has no exchange field. Symmetry lets the spins cant when they lie along some of these directions. The projected form leaves out the energy of that canting, which can exceed the whole anisotropy, and reverse its sign.", "The finest k-mesh has 3,456 points. The directions' energies are summed on it by tetrahedra, which have no smearing but converge more slowly with the k-mesh. The density, the spin and orbital moments and the elements' shares have a Gaussian smearing of 0.1 eV. The PAW data and the cutoff, of 561 eV, are the defaults of the DFT code.", "The anisotropy is for 0 K, and includes the dipolar energy. We haven't tested the orbital moments against measurements. The anisotropy belongs to the distorted crystal, and can be quite different in space group R-3m, with which the relaxation began.", "The remaining notes are on the crystal's structure and ground state.", "The crystal's relaxation began in space group R-3m with 6 atoms in the primitive cell, and didn't keep that symmetry.", "An estimate puts this formula's other structure higher. It rests on a stored DFT result in the DFT code's r²SCAN.", "A non-collinear magnetic order, of which none was calculated, is likely to be lower."]}, "run_times": {"this_property": ["r²SCAN single point (6 atoms, 432 k-points, spin-polarised): 50 s on 4 vCPUs (Intel Xeon).", "NumPy and SciPy, dipolar sum over the spin density: 4 s on 4 vCPUs (Intel Xeon).", "r²SCAN single point with force-theorem magnetic anisotropy, continued from the converged state (6 atoms, 432 k-points, 3,456-point k-mesh for the non-self-consistent bands, spin-polarised): 8.3 min on 4 vCPUs (Intel Xeon).", "Together these used 37 vCPU-minutes."]}}